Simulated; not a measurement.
{"formula": "BaAlSn", "space_group": "P6_3/mmc", "property": "relaxed structure and formation energy", "method": {"name": "r²SCAN", "program": "dft", "known_error": "On alloys and other crystals with few anions or none in our tests, it missed measured formation enthalpies by 0.05 eV per atom and volumes by 1.5% on average. Its competing phases and elements may have used one too. Put on one zero, their energies agreed within 0.13 meV per atom in nine of ten, but about one magnetic run in fifty ended in another state."}, "notes": ["A learned potential took the relaxation's first steps, and DFT finished it. No distortion of lower symmetry was looked for, except any that an order of spins or orbitals brings, so the crystal may be unstable against one.", "The values with spin–orbit coupling rest on a further run, with no atom moved. All the others leave it out.", "The hull is built from a list of measured and predicted phases of these elements, in the same method. Most of those were relaxed by a learned potential and then loosely by DFT, which in a few left the potential's cell as it was.", "The states at the Fermi level are averaged over about 0.1 eV.", "A label such as Ba1 counts that element's sites, in the structure's order.", "The formation energy is relative to bcc Ba, fcc Al and grey Sn.", "r²SCAN puts grey tin, the reference for Sn, about 0.1 eV per atom too far below white tin, the metal (against the real difference in Mehl et al., arXiv:2010.07168). So a metal's formation energy can be about 0.1 eV too high for each Sn atom, as our fit to measured intermetallics also finds, with a wide scatter. That changes its energy above the hull only where elemental Sn is a competing phase."], "structure": {"cell": {"a": 4.646, "c": 20.922}, "sites": [["Ba", "2a", 0, 0, 0], ["Ba", "2b", 0, 0, 0.25], ["Al", "4f", "1/3", "2/3", 0.1404], ["Sn", "4f", "1/3", "2/3", 0.6169]], "relaxed_in": "r²SCAN", "before_relaxation": {"source": "a calculated one from the Alexandria database", "space_group": "P6_3/mmc", "cell": {"a": 4.672, "c": 20.829}, "sites": [["Ba", "2a", 0, 0, 0], ["Ba", "2b", 0, 0, 0.25], ["Al", "4f", "1/3", "2/3", 0.1434], ["Sn", "4f", "1/3", "2/3", 0.6165]]}}, "values": {"formation_energy_eV_per_atom": -0.568, "energy_above_hull_meV_per_atom": 8, "cohesive_energy_eV_per_atom": 3.53, "band_gap_eV": 0.0, "states_at_fermi_level_per_eV_per_atom": 0.55, "unenhanced_sommerfeld_coefficient_mJ_per_K2_per_mol_of_atoms": 1.3, "density_g_per_cm3": 4.81, "volume_Å3_per_atom": 32.59, "magnetic_order": "none", "formation_energy_with_spin_orbit_eV_per_atom": -0.57, "band_gap_with_spin_orbit_eV": 0.0, "states_at_fermi_level_with_spin_orbit_per_eV_per_atom": 0.55, "dimensions_of_bonding": 3, "is_polar": false, "nearest_neighbours_Å": {"Al–Sn": 2.73, "Ba–Al": 3.53, "Ba–Sn": 3.63}, "neighbours": {"Ba1": "6 Sn at 3.63 Å and 6 Al at 3.98 Å", "Ba2": "6 Al at 3.53 Å and 6 Sn at 3.87 Å", "Al": "3 Sn at 2.73 Å and 6 Ba (3 at 3.53 and 3 at 3.98 Å)", "Sn": "3 Al at 2.73 Å and 6 Ba (3 at 3.63 and 3 at 3.87 Å)"}, "lowest_mixture_of_other_formulas": [{"formula": "Ba3Al2Sn4", "space_group": "C2/m", "share_of_atoms": 0.5, "formation_energy_eV_per_atom": -0.622, "structure_is_from": "OQMD"}, {"formula": "BaAl4", "space_group": "I4/mmm", "share_of_atoms": 0.278, "formation_energy_eV_per_atom": -0.28, "structure_is_from": "the Materials Project"}, {"formula": "BaSn", "space_group": "Cmcm", "share_of_atoms": 0.222, "formation_energy_eV_per_atom": -0.846, "structure_is_from": "the Materials Project"}], "energy_above_that_mixture_meV_per_atom": 8}, "notes_on_the_results": {"notes": ["Another structure of this formula, one from the Materials Project in space group P-6m2, lies 7 meV per atom above the crystal.", "The relaxed crystal is itself among the listed phases, one from Alexandria.", "No lower state came from starting with parallel or opposed spins."]}, "run_times": {"relaxation_and_ground_state": ["The learned potential PET-MAD, first guess at the structure, which DFT may not use (12 atoms): 18 s on 4 vCPUs (Intel Xeon).", "r²SCAN single point, 7 runs (12 atoms): from 10 s (363 k-points) to 36 s (128 k-points, spin-polarised, light settings) on 4 vCPUs, summing to 2.5 min.", "r²SCAN single point, 2 runs (24 atoms, 64 k-points, spin-polarised, light settings): 23 to 28 s each on 16 vCPUs (AMD EPYC).", "r²SCAN relaxation (12 atoms, 128 k-points, 6 steps): 12 s on 16 vCPUs (AMD EPYC).", "r²SCAN single point with band energies (12 atoms, 162 k-points, bands at 78 k-points): 12 s on 16 vCPUs (AMD EPYC).", "r²SCAN single point with density of states (12 atoms, 98 k-points, 784-point k-mesh for the density of states): 11 s on 16 vCPUs (AMD EPYC).", "r²SCAN+SOC single point with density of states (12 atoms, 98 k-points, 784-point k-mesh for the density of states): 26 s on 16 vCPUs (AMD EPYC).", "Together these used 41 vCPU-minutes."]}}